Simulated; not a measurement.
{"formula": "ThNi5", "space_group": "P6/mmm", "property": "electric field gradients and quadrupole couplings", "method": {"name": "r²SCAN", "program": "our DFT code", "known_error": "In our tests on 74 crystals, none a known magnet or with a U, 83 quadrupole couplings lay typically 10% from the measured ones, but small ones can be far off, and in four salts with nearly degenerate d orbitals Fe's Mössbauer splittings were mostly 1.6 to 3 times too large."}, "notes": ["The gradients are for atoms at rest. Vzz is the tensor's principal value of largest size. A coupling is the size of eQVzz/h, for the isotope's tabulated quadrupole moment Q (Stone, IAEA, INDC(NDS)-0833, 2021). A site's number counts its element's sites in the structure's order.", "Spin–orbit coupling is left out, which can move the gradients at and beside Th. In our tests it moved some heavy elements' by next to nothing, and Bi's in Bi₂Se₃ by over half.", "We haven't compared a gradient at Th with measurement, so the known error doesn't cover it.", "The gradients are those of the magnetic state, whose order, uneven filling of the orbitals or slight distortion can give a site a gradient or an asymmetry that the structure's symmetry forbids. Where it makes a site's atoms differ, the largest is given. An NQR line leaves out the hyperfine field of that order, which would split it."], "caution": "Some of these results are doubtful; see the notes after them.", "structure": {"cell": {"a": 4.905, "c": 3.951}, "sites": [["Th", "1a", 0, 0, 0], ["Ni", "2c", "1/3", "2/3", 0], ["Ni", "3g", 0.5, 0, 0.5]], "relaxed_in": "r²SCAN", "starting_structure": "a measured one from the Crystallography Open Database"}, "values": {"sites": {"Th": {"Vzz_1e21_V_per_m2": 13.1, "asymmetry": 0.0, "isotope": "229Th", "quadrupole_coupling_size_MHz": 988, "highest_NQR_line_MHz": 296}, "Ni1": {"Vzz_1e21_V_per_m2": -2.49, "asymmetry": 0.0, "Vzz_axis": "along c", "isotope": "61Ni", "quadrupole_coupling_size_MHz": 9.76, "highest_NQR_line_MHz": 4.88}, "Ni2": {"Vzz_1e21_V_per_m2": -3.36, "asymmetry": 0.55, "Vzz_axis": "at right angles to c", "isotope": "61Ni", "quadrupole_coupling_size_MHz": 13.1, "highest_NQR_line_MHz": 6.9}}}, "ground_state": {"method": "r²SCAN", "program": "our DFT code", "energy_above_hull_meV_per_atom": 0, "magnetic_order": "ferromagnetic"}, "notes_on_the_results": {"notes": ["By Löwdin's projections, Ni1's d orbitals hold 8.84 electrons, and dxy + dx²−y² − (dxz + dyz)/2 − dz² is +0.13, with z along the axis of Vzz; Ni2's d orbitals hold 8.82 electrons, and dxy + dx²−y² − (dxz + dyz)/2 − dz² is +0.07, with z along the axis of Vzz. These counts move charge from anions to cations, so they compare only between sites with like neighbours, and to about 0.03 electron. A positive imbalance makes Vzz more positive, but uneven p orbitals, which aren't counted, often outweigh it.", "The gradient at Ni1 and Ni2 is less sure than the known error says. In our repeats of gradients over 0.3 × 10²¹ V/m² that passed our other checks, our DFT code's and VASP's sizes differed by over a quarter at 17 of 48 sites of Ni and 12 of 44 of Ir, against 4% of all others.", "At Th, a coarser mesh of k-points may change the gradient by up to a quarter, or by 0.04 × 10²¹ V/m² where it is small.", "The remaining notes are on the crystal's structure and ground state.", "DFT often gives a metal weak moments that the real one lacks, so this one's may not be real."]}, "run_times": {"this_property": ["Our DFT code, r²SCAN single point with electric field gradients (6 atoms, 6,069 k-points, spin-polarised): 50 s on 16 vCPUs (AMD EPYC).", "Our DFT code, r²SCAN single point with electric field gradients (6 atoms, 2,704 k-points, spin-polarised): 77 s on 4 vCPUs (AMD EPYC).", "Our DFT code, r²SCAN single point (6 atoms, 1,300 k-points, spin-polarised): 41 s on 4 vCPUs (AMD EPYC).", "Together these used 21 vCPU-minutes."]}}